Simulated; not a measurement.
{"title": "Diffusion of Ti through Nb₄N₃, by Nb vacancies", "series": ["Guests in Nb₄N₃, on the Nb site", "Ti in conducting nitrides, on a metal's site"], "method": "Plane-wave PAW DFT in our DFT code, in a neutral periodic cell of the ideal crystal, of fixed size, at 0 K, with no zero-point energy or spin–orbit coupling. The learned potential PET-OMat-S 1.0 proposed starting structures, and gives none of the values. r²SCAN relaxed them with quicker settings: a 2×2×2 k-mesh, a smearing of 0.2 eV, coarser grids, larger cores for a host's late metals, and plane waves that fade out around 390 eV. r²SCAN's energies are single points at those structures, on a 6×6×6 mesh (interpolated from a coarser one) with that cutoff at 510 eV and a search for lower electronic and magnetic states, and are extrapolated from a smearing of 0.1 eV to none. PBEsol, RPBE and optB86b-vdW gave single points on the coarse mesh, with spin only where r²SCAN has moments and with those structures stretched to each one's own lattice, and take r²SCAN's correction for the mesh. HSE06 did likewise at r²SCAN's lattice, for r²SCAN's lowest form and highest saddle alone, though a hybrid on so coarse a mesh is unreliable in a conductor. As a second code, VASP repeated r²SCAN's single points on the coarse mesh, at 600 eV and with its own PAW datasets, and takes the same correction. It's left out where its run seems to have lost the guest's moment, or didn't converge.", "search": "The potential found 21 forms and tried 75 paths between them. r²SCAN then made 17 relaxations, screened the saddles that could matter by single points, and made 13 climbing-image elastic bands, from bent starts. No saddle's vibrations were calculated. The search allows one vacancy, within 5.5 Å of the guest, and at most one host atom on a wrong site, so it leaves out clusters of vacancies. This is diffusion through the perfect lattice, while in a real film grain boundaries are often much faster.", "definitions": "The migration barrier is the highest saddle of the lowest path found on which the guest can travel without end, over the defect's lowest form. The pair has to travel as a whole, so the vacancy must also get round the guest, or leave it and come back. A binding energy is positive where the two attract. The activation energies are the highest saddle over the lone guest on its site, with and without the cost of making the vacancy, and hold at low temperature while few guests are paired. But where a vacancy costs less than the binding energy, most guests on these sites are paired in equilibrium, so the one with equilibrium vacancies counts from the pair, and equals the migration barrier. Clusters aren't allowed for. A guest that prefers another sort of site has to pay that difference too. A removed host atom goes to a reservoir at either of two limits. Each is where the host meets that pure element (body-centred cubic Nb; N₂ gas) or, if that comes first, where the other element's vacancies cost nothing. Each method has its own limits, which are named as in r²SCAN. These are outer bounds, which ignore antisites, the host's other compounds and any that the guest would form. A relaxation volume is by how much the defect would swell the crystal at a fixed shape (which the bulk modulus also assumes), and directions are on the conventional cell's three axes.", "known_errors": "Against measurements, the main method's activation energies with equilibrium vacancies, taken at a pure element's chemical potential or midway between the two and not at these records' narrower limits, were 51% off on average (2.25 eV, and at worst 101% too high, for Mo in MoSi₂) for 10 cases in TiC, ZrC, NbC, NiAl, MoSi₂, TiSi₂, CoSi₂ and TiN, and 9 were too high. That misses our mark for the values. The other functionals erred alike. The cell's size and the search's limits explain a part. The rest, which wasn't tested, is probably that real samples are off stoichiometry, and diffuse by clusters of defects or along boundaries. So diffusion in a real film may be many decades faster. The barrier wasn't checked apart from the other terms. In tests, a final mesh 1.6 times as dense moved 9 barriers by 0.01 eV on average (0.4% of their size, and 0.03 eV at most), and 21 vacancies' formation energies by 0.03 eV on average (1.4% of their size, and 0.13 eV at most). Cells of twice the size moved 14 barriers by 0.09 eV on average (3.0% of their size, and 0.39 eV at most), and 12 vacancies' formation energies by 0.07 eV on average (2.3% of their size, and 0.29 eV at most). VASP in our DFT code's place moved 7 barriers by 0.01 eV on average (0.3% of their size, and 0.02 eV at most), and 4 vacancies' formation energies by 0.01 eV on average (0.3% of their size, and 0.02 eV at most). The search can miss a lower path or form. Of 53 routes that a test searched again, twice as hard and with other potentials, 4 ended with a saddle or a resting form over 0.1 eV lower, and 2 with one that much higher, by up to 23% of the barrier. Binding energies are less sure in proportion. The denser mesh moved 7 of them by 0.03 eV on average (9% of their size, and 0.06 eV at most), and the larger cells moved 10 by 0.04 eV (10%, and 0.14 eV at most).", "host": {"name": "Nb₄N₃", "structure": "Nb₄N₃ type, which is rock salt with ordered vacancies on a quarter of the nitrogen sites", "space_group": "I4/mmm (139)", "r²SCAN lattice constants, Å": [4.396, 4.396, 8.615], "r²SCAN bulk modulus, GPa": 299, "supercell": "112 sites, at least 12.31 Å from their images", "formation energy, eV per atom": {"r²SCAN": -1.13, "PBEsol": -1.17, "RPBE": -0.84, "optB86b-vdW": -1.16, "r²SCAN in VASP": -1.14}, "r²SCAN mean Bader charges, e": {"Nb": 1.36, "N": -1.82}, "r²SCAN chemical potentials, in eV from the pure elements'": {"Nb-rich (where N vacancies cost nothing)": {"Nb": -0.1, "N": -2.51}, "N-rich (where Nb vacancies cost nothing)": {"Nb": -1.73, "N": -0.34}}}, "values": {"migration barrier, eV": {"r²SCAN": 3.55, "PBEsol": 3.61, "RPBE": 3.24, "optB86b-vdW": 3.53, "HSE06": 3.43, "r²SCAN in VASP": 3.55}, "vacancy's formation energy, eV": {"against pure Nb": {"r²SCAN": 1.73, "PBEsol": 2.21, "RPBE": 1.45, "optB86b-vdW": 2.07, "r²SCAN in VASP": 1.73}, "Nb-rich (where N vacancies cost nothing)": {"r²SCAN": 1.63, "PBEsol": 2.2, "RPBE": 1.37, "optB86b-vdW": 2.05, "r²SCAN in VASP": 1.63}, "N-rich (where Nb vacancies cost nothing)": {"r²SCAN": 0.0, "PBEsol": 0.16, "RPBE": 0.0, "optB86b-vdW": 0.04, "r²SCAN in VASP": 0.0}}, "activation energy with equilibrium vacancies, eV": {"Nb-rich (where N vacancies cost nothing)": {"r²SCAN": 5.17, "PBEsol": 5.81, "RPBE": 4.61, "optB86b-vdW": 5.58, "r²SCAN in VASP": 5.17}, "N-rich (where Nb vacancies cost nothing)": {"r²SCAN": 3.55, "PBEsol": 3.77, "RPBE": 3.24, "optB86b-vdW": 3.57, "r²SCAN in VASP": 3.55}}, "binding energy of the lowest pair, eV": {"r²SCAN": 0.01, "PBEsol": 0.0, "RPBE": 0.0, "optB86b-vdW": 0.0, "r²SCAN in VASP": 0.01}, "activation energy at a fixed concentration of vacancies, eV": {"r²SCAN": 3.54, "PBEsol": 3.61, "RPBE": 3.24, "optB86b-vdW": 3.53, "r²SCAN in VASP": 3.54}, "the path's highest hop that moves the guest": {"in which": "the guest moves 2.9 Å", "its top over the lowest pair, eV": {"r²SCAN": 3.55, "PBEsol": 3.61, "RPBE": 3.24, "optB86b-vdW": 3.53, "HSE06": 3.43, "r²SCAN in VASP": 3.55}}, "directions": "That barrier is for travel within the (0 0 1) plane or any equivalent. A vacancy that goes further than 5.5 Å from the guest wasn't tried, and might open more directions at that barrier.", "migration barrier in all three dimensions (an upper bound), eV": {"r²SCAN": 4.22, "PBEsol": 4.3, "RPBE": 3.92, "optB86b-vdW": 4.18, "r²SCAN in VASP": 4.22}, "agreement": "r²SCAN, PBEsol, RPBE and optB86b-vdW put the migration barrier from 3.24 to 3.61 eV, a spread of 10% of r²SCAN's value."}, "rates": {"about": "Each is log₁₀ of a rate in s⁻¹, as ν exp(−E/kT) with that functional's energy. ν is 6.4 THz, the frequency in a sine-shaped well of the limiting hop's r²SCAN height, length and mass. That leaves out the entropy and the number of equivalent hops, which can add two or more decades, and an error of 0.1 eV is 0.75 decades at 400 °C.", "one pair's passages over the highest saddle": {"100 °C": {"r²SCAN": -35.2, "PBEsol": -36.0, "RPBE": -31.0, "optB86b-vdW": -34.9}, "400 °C": {"r²SCAN": -13.8, "PBEsol": -14.3, "RPBE": -11.5, "optB86b-vdW": -13.6}, "800 °C": {"r²SCAN": -3.9, "PBEsol": -4.2, "RPBE": -2.4, "optB86b-vdW": -3.8}}}, "the lowest form, in r²SCAN": {"form": "The guest is on a site of Nb, 0.14 Å from its centre. Empty site: Nb (4.5 Å from the guest).", "guest's nearest atoms' distances, Å": {"N": [2.09, 2.1, 2.14, 2.14, 2.17]}, "guest's Bader charge, e": 1.67, "guest's Bader volume, Å³": 8.8, "guest's moment, μB": 0.0, "relaxation volume, Å³": -5.5, "atoms around the guest (x y z from it, Å)": "N 0.00 2.09 -0.06; N 0.00 -0.06 2.10; N 2.14 -0.08 -0.06; N -2.14 -0.08 -0.06; N 0.00 -2.17 -0.06; Nb 0.00 2.14 2.11; Nb -2.19 -0.06 2.09; Nb 2.19 -0.06 2.09; Nb 2.21 2.13 0.02; Nb -2.21 2.13 0.02; Nb 0.00 2.15 -2.22; Nb 0.00 -2.30 2.07; Nb -2.19 -0.07 -2.21; Nb 2.19 -0.07 -2.21; Nb 0.00 -2.24 -2.18; Nb 2.14 -2.30 0.02; Nb -2.14 -2.30 0.02"}, "the highest saddle, in r²SCAN": {"on a hop in which": "the guest moves 2.9 Å", "guest's nearest atoms' distances, Å": {"N": [1.89, 1.89]}, "guest's Bader charge, e": 1.49, "guest's Bader volume, Å³": 11.3, "guest's moment, μB": 0.0, "relaxation volume, Å³": 1.6, "atoms around the guest (x y z from it, Å)": "N -1.33 1.34 -0.03; N 1.34 -1.33 -0.03; N 1.04 1.04 1.98; N -1.04 -1.04 -2.06; Nb -1.13 1.18 2.17; Nb 1.18 -1.13 2.17; Nb 1.13 -1.16 -2.23; Nb -1.16 1.13 -2.23; N -3.30 -1.09 -0.04; N -1.09 -3.30 -0.04; N 3.31 1.10 -0.02; N 1.10 3.31 -0.02"}, "path": {"about": "Energies here are r²SCAN's with the quicker settings, over form A, which is the lowest with the final ones. These hops can be repeated without end, and each round advances the guest by 2.2 Å along [0 1 0] on average.", "forms": {"A": {"energy, eV": 0.0, "form": "The guest is on a site of Nb, 0.14 Å from its centre. Empty site: Nb (4.5 Å from the guest)."}, "B": {"energy, eV": 0.04, "form": "The guest is on a site of Nb, 0.12 Å from its centre. Empty site: Nb (5.2 Å from the guest)."}, "C": {"energy, eV": 0.63, "form": "The guest is on a site of Nb, 0.12 Å from its centre. Empty site: Nb (5.4 Å from the guest)."}, "D": {"energy, eV": 0.15, "form": "The guest is on a site of Nb, 0.15 Å from its centre. Empty site: Nb (3.0 Å from the guest)."}, "E": {"energy, eV": 0.67, "form": "The guest is on a site of Nb, 0.22 Å from its centre. Empty site: Nb (2.9 Å from the guest)."}}, "hops": [{"from": "B", "to": "C", "in which": "an atom of Nb moves 3.01 Å", "top, eV": 3.26}, {"from": "C", "to": "D", "in which": "an atom of Nb moves 3.01 Å", "top, eV": 3.41}, {"from": "D", "to": "E", "in which": "an atom of Nb moves 2.99 Å", "top, eV": 3.39}, {"from": "E", "to": "D", "in which": "an atom of Nb moves 2.99 Å", "top, eV": 3.39}, {"from": "D", "to": "D", "in which": "the guest moves 2.9 Å", "top, eV": 3.55}, {"from": "D", "to": "C", "in which": "an atom of Nb moves 3.01 Å", "top, eV": 3.41}, {"from": "C", "to": "B", "in which": "an atom of Nb moves 3.01 Å", "top, eV": 3.26}]}, "run_times": ["r²SCAN relaxation of the perfect supercell, in our DFT code (112 atoms): 61 s on 16 vCPUs (AMD EPYC).", "r²SCAN single points at the full cutoff, on the fine mesh with a search for lower electronic states, and on the coarse mesh, in our DFT code, 9 runs (111 to 112 atoms): 877 to 1,888 s each on 16 vCPUs (AMD EPYC, Intel Xeon).", "single points in PBEsol, RPBE, optB86b-vdW, in our DFT code, 4 runs (111 to 112 atoms): 123 to 2,568 s each on 8 vCPUs (AMD EPYC, AMD EPYC 9755, Intel Xeon).", "relaxations of a reference crystal or molecule in each functional, in our DFT code, 8 runs (1 to 7 atoms): 7 to 106 s each on 8 vCPUs (AMD EPYC).", "a search for forms and paths with the learned potential PET-OMat-S 1.0, which only proposes structures (111 atoms): 481 s on 8 vCPUs (AMD EPYC).", "a stretch of the search for the lowest path, which is many r²SCAN relaxations and elastic bands, in our DFT code, 3 runs (111 atoms): 5 to 2,976 s each on 16 vCPUs (AMD EPYC, Intel Xeon).", "single points in HSE06, in our DFT code (111 atoms): 48 s on one H100.", "a search for single sites' forms with the learned potential PET-OMat-S 1.0, which only proposes structures, 2 runs (111 to 112 atoms): 106 to 933 s each on 4 vCPUs (AMD EPYC).", "r²SCAN relaxations of one site, in our DFT code, 2 runs (111 to 112 atoms): 465 to 590 s each on 8 vCPUs (AMD EPYC)."]}